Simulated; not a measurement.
{"material": "amorphous Al₀.₈Mg₀.₂O₁.₄ on monolayer MoSe₂", "family": "amorphous insulators on monolayer channels", "design": {"channel": "MoSe2", "host": "Al", "guest": "Mg", "share": 0.2, "nitrogen": 0}, "what": "one periodic stack of amorphous Al₀.₈Mg₀.₂O₁.₄ and monolayer MoSe₂, with two interfaces", "formula": "Al48Mg12Mo12H8O88Se24", "method": "A stack is periodic, with one perfect trigonal prismatic sheet of 12 formula units between the two faces of a film of the insulator. The film was melted and quenched alone by the learned potential PET-MAD, with every mass set to 25 u, and four hydrogens on each face, which extra anions balance (two H₂O in an oxide). Restraints kept it within 21 Å, the anions apart, and each hydrogen on an anion near its face. That potential, with D3's dispersion, laid the sheet on the film and set the stack's height. Then r²SCAN+rVV10 relaxed its atoms for up to about eight steps at Γ, and r²SCAN at one other k-point lined up the sheet and the film's middle by the potentials at their atoms. The insulator's edges are medians over 6 cells of the glass alone, which PET-MAD quenched and r²SCAN relaxed. They are from PBE0 with 1/ε∞ of exact exchange, in one snapshot of PET-MAD's zero-point and 300 K vibrations. The sheet is cut from the 2H crystal, as r²SCAN+rVV10 relaxes that. Its edges are the free sheet's in HSE06, each moved as spin–orbit coupling moves r²SCAN's. The code is our DFT code, but for the crystal, the spin–orbit shifts and the glass's ε∞, which are VASP's.", "check_against_measurements": {"summary": "This method failed its check, against 20 barriers for holes by photoemission on MoS₂ and WS₂ of one or more layers. A change of insulator was 1.31 eV off (root mean square), where 0.5 was allowed and predicting no change gives 1.28. The values were 1.0 eV off, and the worst, one each of TiO₂ and ZnO, 2.5 eV. Three changes of channel on silica were 0.95 eV off, against 0.57. Six conduction edges by internal photoemission were from 0.4 eV too low to 1.4 eV too high. These figures are from before hydrogen was tethered to the anions in the melt. The channel's gap, which the barrier for electrons subtracts, is unchecked, as are the density, the permittivity and the bonds.", "properties": {}}, "caveats": ["The barriers rest on the dipoles of the film's faces, which the potential and the assumed amount of hydrogen set, and the standard errors leave that out. The potential feels no long-range field, and nothing keeps a film unpolarised. So a stack's barriers are for the film's middle, between faces whose own can differ by 2 eV. An insulator that is grown on a sheet may meet it quite differently, and its screening of the sheet's gap isn't included.", "A stack has a gap if r²SCAN gives it over 0.3 eV at its one k-point. The others are averaged in, and the mean is unsound if they are the majority.", "By our own rule, a cell is partly crystallised if its cations' strongest Bragg peak is over half a perfect crystal's. Glassy ones have 0.15 to 0.4 of it, and some lie between.", "The hybrid's gaps of these glasses can miss those of real films by about 2 eV either way. Silica's is 9.9 eV against a measured 8.9 (Afanas'ev and Stesmans, 2000).", "The quick quench leaves defects in some films, such as molecules of water, or silicon with under four anions."], "this_stack": {"electron_barrier_ev": 2.358, "hole_barrier_ev": 2.825, "r2scan_gap_at_one_k_point_ev": 1.955}, "mean_of_all_stacks": {"electron_barrier_ev": 2.07, "hole_barrier_ev": 3.113, "percent_with_a_gap": 100.0}, "partly_crystallised": false, "strongest_bragg_peak_of_the_cations": 0.241, "closest_pair_across_without_hydrogen": {"atoms": "Se–O", "angstrom": 2.81}, "hydrogens_on_no_anion": 0, "oxygens_with_two_or_more_hydrogens": 0, "quench_ps": 14.7, "structure_from_learned_potential": {"lattice_angstrom": [[11.46, 0.0, 0.0], [-5.73, 9.924, 0.0], [0.0, 0.0, 23.85]], "sites_fractional": [["Mo", 0.1586, 0.6835, 0.0586], ["Se", 0.821, 0.3519, 0.9888], ["Se", 0.8234, 0.3495, 0.1257], ["Mo", 0.3245, 0.0159, 0.0581], ["Se", 0.9934, 0.6865, 0.9905], ["Se", 0.9913, 0.6822, 0.1286], ["Mo", 0.1584, 0.1831, 0.058], ["Se", 0.8257, 0.8484, 0.9905], ["Se", 0.8236, 0.85, 0.1289], ["Mo", 0.3247, 0.5167, 0.0578], ["Se", 0.9907, 0.1815, 0.9883], ["Se", 0.9918, 0.1859, 0.1267], ["Mo", 0.4909, 0.8487, 0.0583], ["Se", 0.1586, 0.5179, 0.9881], ["Se", 0.1565, 0.5148, 0.1266], ["Mo", 0.491, 0.3491, 0.0581], ["Se", 0.1576, 0.0154, 0.989], ["Se", 0.1592, 0.0184, 0.1282], ["Mo", 0.6571, 0.6828, 0.0591], ["Se", 0.3249, 0.349, 0.9885], ["Se", 0.3244, 0.3501, 0.1271], ["Mo", 0.8247, 0.0161, 0.0588], ["Se", 0.4919, 0.6829, 0.9888], ["Se", 0.49, 0.6825, 0.128], ["Mo", 0.6562, 0.1824, 0.0573], ["Se", 0.3244, 0.8495, 0.9886], ["Se", 0.3252, 0.8492, 0.1277], ["Mo", 0.8241, 0.5186, 0.0583], ["Se", 0.489, 0.1819, 0.9879], ["Se", 0.4925, 0.1825, 0.1271], ["Mo", 0.9923, 0.8506, 0.0599], ["Se", 0.6572, 0.5171, 0.989], ["Se", 0.657, 0.5158, 0.1283], ["Mo", 0.9909, 0.3505, 0.0568], ["Se", 0.6573, 0.0157, 0.9893], ["Se", 0.6582, 0.017, 0.1274], ["Al", 0.6309, 0.1099, 0.3462], ["O", 0.6471, 0.2445, 0.3053], ["O", 0.6468, 0.384, 0.575], ["O", 0.6282, 0.907, 0.7656], ["Al", 0.313, 0.8705, 0.3056], ["O", 0.666, 0.3, 0.6812], ["O", 0.928, 0.0713, 0.2527], ["O", 0.9707, 0.3152, 0.7172], ["O", 0.1493, 0.4186, 0.8032], ["O", 0.6831, 0.1843, 0.5284], ["Al", 0.978, 0.0411, 0.5777], ["Al", 0.4791, 0.2079, 0.6777], ["Al", 0.5528, 0.4448, 0.8233], ["O", 0.8548, 0.3442, 0.6058], ["O", 0.2811, 0.0938, 0.6655], ["Al", 0.9809, 0.1695, 0.7175], ["O", 0.9291, 0.1477, 0.7915], ["O", 0.4261, 0.2547, 0.2513], ["O", 0.3686, 0.024, 0.8487], ["Al", 0.3539, 0.8408, 0.5035], ["O", 0.692, 0.9965, 0.3215], ["O", 0.2296, 0.6623, 0.5055], ["O", 0.3772, 0.5906, 0.5857], ["Al", 0.3542, 0.2606, 0.4135], ["O", 0.1813, 0.7212, 0.3368], ["Al", 0.5616, 0.7642, 0.4532], ["O", 0.8789, 0.0965, 0.547], ["Al", 0.2155, 0.3073, 0.797], ["O", 0.8838, 0.8574, 0.5814], ["Mg", 0.9208, 0.2771, 0.5239], ["Al", 0.959, 0.3429, 0.3879], ["O", 0.6471, 0.6139, 0.8491], ["O", 0.8223, 0.6641, 0.37], ["O", 0.1872, 0.2337, 0.4139], ["O", 0.3887, 0.7601, 0.2855], ["O", 0.1179, 0.5574, 0.6096], ["O", 0.1249, 0.1966, 0.6151], ["O", 0.1441, 0.3774, 0.5268], ["Al", 0.822, 0.6708, 0.8512], ["Al", 0.4504, 0.5244, 0.5337], ["Al", 0.0833, 0.5706, 0.4647], ["O", 0.5544, 0.7387, 0.3782], ["O", 0.6572, 0.1539, 0.8015], ["Mg", 0.8848, 0.8352, 0.4175], ["Al", 0.7265, 0.7696, 0.5453], ["O", 0.156, 0.9436, 0.7698], ["Mg", 0.6075, 0.7537, 0.8194], ["O", 0.8778, 0.667, 0.7774], ["O", 0.1164, 0.0829, 0.5268], ["O", 0.4158, 0.6761, 0.7977], ["Al", 0.8086, 0.3855, 0.2857], ["Al", 0.8234, 0.9539, 0.3053], ["O", 0.7424, 0.7844, 0.2864], ["Al", 0.216, 0.5425, 0.5574], ["Al", 0.7112, 0.8898, 0.7067], ["O", 0.275, 0.9422, 0.5375], ["O", 0.2527, 0.9677, 0.3508], ["O", 0.1448, 0.4862, 0.2648], ["O", 0.9543, 0.6586, 0.5884], ["O", 0.3786, 0.3518, 0.8159], ["O", 0.4981, 0.1098, 0.6217], ["Mg", 0.6826, 0.0105, 0.5276], ["O", 0.3136, 0.5314, 0.3539], ["O", 0.5538, 0.5091, 0.3173], ["O", 0.8931, 0.437, 0.3516], ["O", 0.8963, 0.3124, 0.868], ["Al", 0.9043, 0.7456, 0.6287], ["O", 0.6407, 0.8466, 0.5709], ["Al", 0.452, 0.7956, 0.739], ["Al", 0.1729, 0.9361, 0.6965], ["O", 0.998, 0.2485, 0.3432], ["O", 0.7145, 0.9093, 0.8704], ["Al", 0.1599, 0.6637, 0.6682], ["Mg", 0.299, 0.1293, 0.8137], ["Al", 0.4843, 0.0593, 0.7939], ["O", 0.8844, 0.5732, 0.8775], ["O", 0.0751, 0.8969, 0.4399], ["O", 0.6343, 0.359, 0.8493], ["Al", 0.0702, 0.1466, 0.3599], ["O", 0.7273, 0.7927, 0.4721], ["Mg", 0.2545, 0.4356, 0.431], ["O", 0.0023, 0.585, 0.7025], ["Al", 0.1952, 0.2591, 0.5448], ["O", 0.1599, 0.1376, 0.3011], ["Al", 0.5567, 0.3495, 0.3033], ["Al", 0.7289, 0.6327, 0.3072], ["Mg", 0.8673, 0.384, 0.6848], ["Al", 0.1949, 0.0036, 0.4902], ["O", 0.9231, 0.9837, 0.3659], ["O", 0.3423, 0.1238, 0.452], ["O", 0.4674, 0.9607, 0.3449], ["Al", 0.4881, 0.7632, 0.6051], ["O", 0.4324, 0.6085, 0.4768], ["O", 0.4068, 0.8468, 0.5794], ["Al", 0.8526, 0.5389, 0.399], ["O", 0.525, 0.8868, 0.4772], ["Mg", 0.74, 0.0508, 0.8178], ["Al", 0.4707, 0.5524, 0.3669], ["O", 0.3934, 0.9035, 0.759], ["O", 0.1679, 0.2362, 0.7259], ["O", 0.9644, 0.4666, 0.5122], ["Mg", 0.0027, 0.2761, 0.2628], ["O", 0.7316, 0.486, 0.2772], ["Mg", 0.2418, 0.8566, 0.8126], ["Al", 0.734, 0.621, 0.7304], ["Al", 0.6697, 0.2545, 0.5958], ["O", 0.8454, 0.245, 0.4401], ["Al", 0.7037, 0.2622, 0.4602], ["O", 0.6117, 0.598, 0.5652], ["Mg", 0.6536, 0.3107, 0.765], ["Al", 0.6048, 0.4753, 0.6166], ["Al", 0.3501, 0.9564, 0.604], ["O", 0.1518, 0.1628, 0.8408], ["Al", 0.9797, 0.5921, 0.7747], ["O", 0.3018, 0.8733, 0.4366], ["Al", 0.4, 0.0385, 0.4045], ["O", 0.3102, 0.9839, 0.2536], ["O", 0.424, 0.2238, 0.3519], ["Al", 0.2426, 0.5921, 0.7833], ["O", 0.8664, 0.0219, 0.6832], ["O", 0.6165, 0.4672, 0.7545], ["Al", 0.1455, 0.813, 0.3978], ["O", 0.8926, 0.3465, 0.2387], ["O", 0.1062, 0.4681, 0.4185], ["O", 0.7459, 0.7763, 0.7437], ["O", 0.2784, 0.6535, 0.7124], ["O", 0.2313, 0.8434, 0.6568], ["Al", 0.2426, 0.6071, 0.315], ["O", 0.8677, 0.4165, 0.7872], ["Mg", 0.9544, 0.8696, 0.7645], ["Al", 0.2957, 0.1131, 0.2997], ["O", 0.544, 0.7985, 0.675], ["O", 0.4433, 0.3467, 0.6551], ["O", 0.1388, 0.6589, 0.8066], ["O", 0.4371, 0.4327, 0.4185], ["O", 0.9107, 0.85, 0.8494], ["Al", 0.2595, 0.2366, 0.6636], ["O", 0.4535, 0.1738, 0.7522], ["Al", 0.95, 0.5106, 0.5792], ["O", 0.7275, 0.4172, 0.4394], ["O", 0.9994, 0.8571, 0.6822], ["Al", 0.8011, 0.4028, 0.8617], ["O", 0.0177, 0.6521, 0.426], ["O", 0.5816, 0.1371, 0.4138], ["O", 0.7422, 0.6132, 0.6575], ["Al", 0.5329, 0.8429, 0.3291], ["Al", 0.9613, 0.3202, 0.7932], ["O", 0.3653, 0.352, 0.5375], ["H", 0.4008, 0.2943, 0.2215], ["H", 0.0693, 0.4895, 0.2474], ["H", 0.0151, 0.0739, 0.2561], ["H", 0.3543, 0.0082, 0.2176], ["H", 0.931, 0.2942, 0.9017], ["H", 0.0558, 0.103, 0.8407], ["H", 0.8574, 0.888, 0.865], ["H", 0.6991, 0.9086, 0.91]]}, "structure_after_r2scan": {"lattice_angstrom": [[11.46, 0.0, 0.0], [-5.73, 9.924, 0.0], [0.0, 0.0, 23.85]], "sites_fractional": [["Mo", 0.1968, 0.7482, 0.0595], ["Se", 0.8619, 0.4156, 0.9912], ["Se", 0.8632, 0.4178, 0.129], ["Mo", 0.3645, 0.0828, 0.0596], ["Se", 0.0315, 0.7505, 0.9897], ["Se", 0.0308, 0.7486, 0.1298], ["Mo", 0.1977, 0.2483, 0.06], ["Se", 0.8652, 0.916, 0.9914], ["Se", 0.8634, 0.9136, 0.1299], ["Mo", 0.363, 0.5814, 0.0602], ["Se", 0.03, 0.248, 0.991], ["Se", 0.0313, 0.25, 0.13], ["Mo", 0.5321, 0.9153, 0.0599], ["Se", 0.1968, 0.5816, 0.9898], ["Se", 0.1968, 0.5829, 0.1297], ["Mo", 0.5314, 0.4153, 0.0598], ["Se", 0.1979, 0.0822, 0.9899], ["Se", 0.1979, 0.0823, 0.1299], ["Mo", 0.6966, 0.748, 0.0601], ["Se", 0.364, 0.4149, 0.9903], ["Se", 0.3645, 0.4151, 0.1297], ["Mo", 0.8635, 0.0817, 0.0611], ["Se", 0.529, 0.7469, 0.9906], ["Se", 0.5305, 0.7482, 0.1301], ["Mo", 0.6969, 0.248, 0.0601], ["Se", 0.3649, 0.9156, 0.99], ["Se", 0.3651, 0.9149, 0.1281], ["Mo", 0.864, 0.5842, 0.0592], ["Se", 0.5304, 0.2482, 0.9898], ["Se", 0.5321, 0.2489, 0.1294], ["Mo", 0.032, 0.916, 0.0602], ["Se", 0.6972, 0.5828, 0.99], ["Se", 0.6975, 0.5822, 0.1298], ["Mo", 0.0303, 0.4162, 0.0602], ["Se", 0.6981, 0.0821, 0.9905], ["Se", 0.6973, 0.0823, 0.1307], ["Al", 0.6197, 0.0916, 0.3451], ["O", 0.634, 0.2255, 0.3044], ["O", 0.64, 0.3701, 0.5754], ["O", 0.62, 0.8926, 0.7666], ["Al", 0.3003, 0.8526, 0.305], ["O", 0.6586, 0.2841, 0.6821], ["O", 0.9154, 0.0541, 0.2507], ["O", 0.9603, 0.3014, 0.7191], ["O", 0.1416, 0.4063, 0.8042], ["O", 0.6749, 0.1685, 0.5278], ["Al", 0.9711, 0.0258, 0.5764], ["Al", 0.4718, 0.1936, 0.6781], ["Al", 0.5466, 0.4325, 0.8237], ["O", 0.8466, 0.3291, 0.6054], ["O", 0.2734, 0.0808, 0.6669], ["Al", 0.973, 0.1572, 0.7199], ["O", 0.9228, 0.1374, 0.7941], ["O", 0.4134, 0.239, 0.2507], ["O", 0.3601, 0.0114, 0.8488], ["Al", 0.3448, 0.8235, 0.5029], ["O", 0.6797, 0.9777, 0.3198], ["O", 0.221, 0.645, 0.5043], ["O", 0.3698, 0.5751, 0.5852], ["Al", 0.3417, 0.2419, 0.4127], ["O", 0.1694, 0.703, 0.3359], ["Al", 0.552, 0.7484, 0.4519], ["O", 0.8712, 0.081, 0.5462], ["Al", 0.2091, 0.296, 0.7982], ["O", 0.8757, 0.8427, 0.581], ["Mg", 0.913, 0.2609, 0.5228], ["Al", 0.9481, 0.3248, 0.3864], ["O", 0.6398, 0.6022, 0.8489], ["O", 0.8116, 0.646, 0.3684], ["O", 0.1745, 0.2145, 0.4129], ["O", 0.3762, 0.743, 0.2837], ["O", 0.1104, 0.543, 0.6087], ["O", 0.1188, 0.1813, 0.6147], ["O", 0.1373, 0.3617, 0.5264], ["Al", 0.8152, 0.6615, 0.851], ["Al", 0.4432, 0.509, 0.5328], ["Al", 0.0741, 0.5534, 0.4638], ["O", 0.5425, 0.7217, 0.3768], ["O", 0.6497, 0.1406, 0.8021], ["Mg", 0.8742, 0.8185, 0.4163], ["Al", 0.7185, 0.755, 0.5447], ["O", 0.147, 0.9297, 0.7693], ["Mg", 0.5974, 0.7405, 0.8207], ["O", 0.8711, 0.6554, 0.7775], ["O", 0.1088, 0.0671, 0.5262], ["O", 0.4069, 0.6631, 0.798], ["Al", 0.7954, 0.3655, 0.2839], ["Al", 0.8114, 0.9351, 0.3034], ["O", 0.7328, 0.766, 0.2838], ["Al", 0.2084, 0.5268, 0.5568], ["Al", 0.7023, 0.8756, 0.7076], ["O", 0.2667, 0.9259, 0.5369], ["O", 0.2413, 0.9498, 0.3506], ["O", 0.132, 0.4687, 0.2625], ["O", 0.9454, 0.6434, 0.5872], ["O", 0.3722, 0.3391, 0.8163], ["O", 0.4897, 0.0951, 0.6215], ["Mg", 0.6749, 0.9945, 0.5265], ["O", 0.3017, 0.5143, 0.3519], ["O", 0.5425, 0.491, 0.3162], ["O", 0.882, 0.4182, 0.3496], ["O", 0.8892, 0.3051, 0.8702], ["Al", 0.8961, 0.7302, 0.628], ["O", 0.6326, 0.8313, 0.5706], ["Al", 0.4437, 0.7822, 0.7392], ["Al", 0.165, 0.9216, 0.6961], ["O", 0.9873, 0.2316, 0.3411], ["O", 0.7032, 0.8964, 0.8718], ["Al", 0.1525, 0.6494, 0.6673], ["Mg", 0.2915, 0.1168, 0.8129], ["Al", 0.4768, 0.0458, 0.7944], ["O", 0.8802, 0.5688, 0.88], ["O", 0.064, 0.8786, 0.4397], ["O", 0.6311, 0.3503, 0.8506], ["Al", 0.0582, 0.129, 0.3585], ["O", 0.7183, 0.779, 0.4712], ["Mg", 0.2435, 0.4175, 0.4299], ["O", 0.9942, 0.5713, 0.7012], ["Al", 0.1888, 0.2436, 0.5445], ["O", 0.1488, 0.1208, 0.3], ["Al", 0.5451, 0.3311, 0.303], ["Al", 0.7176, 0.614, 0.3055], ["Mg", 0.8587, 0.3689, 0.6842], ["Al", 0.1849, 0.9858, 0.4898], ["O", 0.9112, 0.966, 0.364], ["O", 0.3308, 0.1058, 0.4511], ["O", 0.4559, 0.9428, 0.3438], ["Al", 0.4802, 0.7477, 0.6052], ["O", 0.4253, 0.5925, 0.4758], ["O", 0.3978, 0.8298, 0.5789], ["Al", 0.8423, 0.5209, 0.3974], ["O", 0.5154, 0.8703, 0.4766], ["Mg", 0.7324, 0.0377, 0.8186], ["Al", 0.4588, 0.5352, 0.3653], ["O", 0.3857, 0.8905, 0.7591], ["O", 0.1603, 0.2241, 0.7267], ["O", 0.956, 0.45, 0.5115], ["Mg", 0.9912, 0.2587, 0.2603], ["O", 0.7202, 0.4675, 0.2757], ["Mg", 0.2333, 0.8442, 0.8126], ["Al", 0.7264, 0.6072, 0.7304], ["Al", 0.6612, 0.2392, 0.5951], ["O", 0.8354, 0.2266, 0.4388], ["Al", 0.6935, 0.2435, 0.4592], ["O", 0.6043, 0.5832, 0.5646], ["Mg", 0.6471, 0.2973, 0.7659], ["Al", 0.5971, 0.4609, 0.6166], ["Al", 0.3429, 0.9406, 0.6033], ["O", 0.1452, 0.1506, 0.8413], ["Al", 0.9737, 0.5818, 0.773], ["O", 0.2913, 0.8557, 0.4361], ["Al", 0.3892, 0.021, 0.4039], ["O", 0.2982, 0.9673, 0.2537], ["O", 0.4126, 0.2044, 0.3515], ["Al", 0.2345, 0.579, 0.7833], ["O", 0.8593, 0.0085, 0.6866], ["O", 0.6106, 0.4537, 0.7551], ["Al", 0.1345, 0.7954, 0.3976], ["O", 0.8746, 0.3217, 0.236], ["O", 0.0947, 0.4492, 0.4177], ["O", 0.7369, 0.7614, 0.7435], ["O", 0.27, 0.6393, 0.7122], ["O", 0.2235, 0.8291, 0.6563], ["Al", 0.2304, 0.5898, 0.3131], ["O", 0.8624, 0.4081, 0.7885], ["Mg", 0.9457, 0.8579, 0.7633], ["Al", 0.2842, 0.0954, 0.2993], ["O", 0.5356, 0.7854, 0.6752], ["O", 0.4359, 0.3331, 0.6552], ["O", 0.1309, 0.6465, 0.8059], ["O", 0.4233, 0.4139, 0.4162], ["O", 0.9023, 0.8404, 0.8487], ["Al", 0.2518, 0.2233, 0.6642], ["O", 0.4468, 0.1607, 0.7527], ["Al", 0.9415, 0.4954, 0.5784], ["O", 0.7186, 0.3987, 0.4381], ["O", 0.9917, 0.8414, 0.6815], ["Al", 0.7992, 0.3995, 0.8624], ["O", 0.0073, 0.6336, 0.4249], ["O", 0.571, 0.1183, 0.4129], ["O", 0.7347, 0.5987, 0.6574], ["Al", 0.5201, 0.8252, 0.3274], ["Al", 0.9535, 0.3092, 0.7952], ["O", 0.3583, 0.3366, 0.5358], ["H", 0.3815, 0.2867, 0.228], ["H", 0.0595, 0.4749, 0.2441], ["H", 0.0017, 0.0554, 0.2531], ["H", 0.3387, 0.9866, 0.2169], ["H", 0.9279, 0.2898, 0.9034], ["H", 0.0491, 0.0915, 0.8414], ["H", 0.85, 0.8789, 0.8648], ["H", 0.6898, 0.8941, 0.9115]]}, "definitions": "The barrier for holes is the channel's valence edge less the insulator's, and that for electrons is the insulator's conduction edge less the channel's. By our own rule, the glass's valence edge passes over one filled level for every 20 anions, which in oxides usually puts it 0.2 to 0.7 eV under the highest, and with nitrogen can put it further. Its conduction edge passes over up to as many empty levels that are spread over fewer than ten atoms.", "run_times": ["r²SCAN and HSE06 on the channel in our DFT code, 2 runs (3 to 12 atoms): 10 to 58 s each on 16 vCPUs (AMD EPYC).", "melt, quench and vibrations of the glass with PET-MAD, 6 runs (120 atoms): 1,024 to 1,135 s each on 4 vCPUs (Intel Xeon).", "r²SCAN relaxation of the glass in our DFT code, 6 runs (120 atoms): 125 to 513 s each on 16 vCPUs (AMD EPYC, Intel Xeon).", "levels of the glass in our DFT code, once with HSE06 and twice with dielectric-dependent PBE0, 6 runs (120 atoms): 179 to 343 s each on 16 vCPUs (AMD EPYC, Intel Xeon).", "melt and quench of the film with PET-MAD, 16 runs (156 atoms): 2,537 to 3,203 s each on 4 vCPUs (AMD EPYC).", "relaxation of the sheet on the film with PET-MAD and D3, 16 runs (192 atoms): 415 to 857 s each on 4 vCPUs (AMD EPYC).", "r²SCAN+rVV10 relaxation of the stack in our DFT code, 16 runs (192 atoms): 64 to 201 s each on 16 vCPUs (AMD EPYC, Intel Xeon)."]}